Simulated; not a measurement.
{"formula": "AgCu4(AsO4)3", "space_group": "C2/c", "property": "a calculation that gave no result", "of": {"calculation": "magnetocrystalline anisotropy", "settings": {"functional": "r2SCAN", "self-consistent": false}}, "method": {"name": "magnetocrystalline anisotropy, for the crystal as relaxed in r²SCAN+U (U = 3 eV on Cu)", "program": "dft"}, "notes": ["The remaining notes are on the crystal's structure and ground state.", "In our tests on ten oxides and oxychlorides of divalent Cu, the gap in r²SCAN with a U missed measured ones by 0.4 eV on average, and was from 1.0 too narrow to 0.4 too wide.", "r²SCAN+U can choose the wrong magnetic order, or give one to a crystal that really has none.", "Where Cu is beyond divalent, the gap and the moments can be false: r²SCAN with a U gave both to LaCuO₃, whose films are paramagnetic metals (Wang et al., arXiv:2504.07369, 2025)."], "structure": {"cell": {"a": 12.079, "b": 12.448, "c": 7.308, "beta": 118.09}, "sites": [["Ag", "4e", 0, 0.0113, 0.25], ["Cu", "4e", 0, 0.4955, 0.25], ["Cu", "4e", 0, 0.7351, 0.25], ["Cu", "8f", 0.2203, 0.1571, 0.6384], ["As", "4e", 0, 0.2767, 0.25], ["As", "8f", 0.2276, 0.1185, 0.1202], ["O", "8f", 0.044, 0.2033, 0.4657], ["O", "8f", 0.1033, 0.3768, 0.2582], ["O", "8f", 0.1175, 0.3887, 0.8251], ["O", "8f", 0.1459, 0.1684, 0.8774], ["O", "8f", 0.1686, 0.0048, 0.6175], ["O", "8f", 0.2215, 0.1929, 0.3074]], "relaxed_in": "r²SCAN+U (U = 3 eV on Cu)", "starting_structure": "a measured one from the Crystallography Open Database"}, "ground_state": {"method": "r²SCAN+U", "program": "dft", "energy_above_hull_meV_per_atom": 0, "magnetic_order": "antiferromagnetic"}, "notes_on_the_results": {"notes": ["The anisotropy is not settled, since second variation couldn't be solved, and self-consistent runs alone aren't made for an order of so low a symmetry. The finest k-mesh has 12 points, with a smearing of 0.05 eV."]}, "run_times": {"this_calculation": ["r²SCAN single point with force-theorem magnetic anisotropy, stopped by an error (80 atoms, 12 k-points, spin-polarised): 5.1 min on 16 vCPUs (AMD EPYC).", "r²SCAN single point (80 atoms, 12 k-points, spin-polarised): 90 s on 16 vCPUs (AMD EPYC).", "pymatgen, Ewald sums of magnetic dipoles: 1 s on 4 vCPUs (Intel Xeon).", "Together these used 1.8 vCPU-hours."]}}